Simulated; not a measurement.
{"formula": "U2O2Cl5", "space_group": "Cmmm", "property": "surface energy and work function", "of": {"face": "(1 0 0)", "termination": "2 Cl, with U2O2Cl at 1.59 Å beneath it as cut"}, "method": {"name": "r²SCAN on a slab", "program": "dft", "known_error": "In our r²SCAN tests on four faces of Fe and Ni, work functions were 0.25 to 1.0 eV too low, and Fe's mean surface energy matched measurement; other magnets' are untested."}, "notes": ["The slab was started in the crystal's magnetic order, and no other was tried at the face.", "Its f electrons can settle in other orbitals than the crystal's, which isn't checked directly. In our tests that moved a metal's surface energy by about 0.1 J/m², and made an oxide's far too high.", "The surface stress is rough: in our test on one face of a metal, it went from 0.8 to 1.9 N/m with the mesh and the thickness.", "The moments are sizes, for each element's outermost atoms, however deep those lie. Each is within a sphere whose radius is about 0.4 of its atom's shortest bond, so a change in that bond at the face changes the value by that alone.", "The cut breaks 6.9 U–Cl (2.73 Å) bonds per nm², for the two new faces together.", "The slab's atoms weren't shaken in DFT, so any distortion that orders the orbitals at the face may have been missed. In our tests with a U on six faces whose ions have a choice of orbitals, shaking lowered two surface energies, by 12 and 23%.", "The slab is bare and stoichiometric. A learned potential (PET-OMat) chose its cut and starting positions, from which r²SCAN relaxed it. A reconstruction may have been missed, and no other thickness was tried.", "The values leave out spin–orbit coupling.", "The remaining notes are on the crystal's structure and ground state.", "A real form can lie above another if it is made at high pressure or temperature. DFT can also misrank two forms, as r²SCAN puts rutile above anatase, and hcp Co above bcc.", "A partly filled 5f shell has several states in r²SCAN, and a calculation can end in one that is up to 0.1 eV per atom above the lowest, with another gap and another ranking of the magnetic orders.", "The ground state's moments on uranium are the spins alone, without the orbital moments that spin–orbit coupling brings. The real moments on uranium, and their order, may be quite different, or they may vanish.", "r²SCAN can give a metal moments that are too large, or that the real one lacks, and can choose the wrong order."], "caution": "Some of these results are doubtful; see the notes after them.", "values": {"surface_energy_J_per_m2": 0.13, "work_function_eV": 6.32, "tensile_surface_stress_averaged_over_directions_N_per_m": 0.0, "outer_atoms_move_out_from_slab_middle_A": {"Cl": 0.56}, "moment_within_spheres_of_topmost_atoms_μB": {"U": 1.12}, "their_moment_within_spheres_in_the_crystal_μB": {"U": 1.23}}, "structure": {"cell": {"a": 8.435, "b": 14.033, "c": 4.108}, "sites": [["U", "4i", 0, 0.1962, 0], ["O", "4j", 0, 0.1965, 0.5], ["Cl", "2a", 0, 0, 0], ["Cl", "8p", 0.189, 0.3585, 0]], "relaxed_in": "r²SCAN", "starting_structure": "a calculated one from the Materials Project", "slab": {"atoms": 27, "thickness_A": 12.7, "surface_cell": {"a": 4.11, "b": 14.03, "gamma": 90.0}}}, "ground_state": {"method": "r²SCAN", "program": "dft", "energy_above_hull_meV_per_atom": 11, "magnetic_order": "ferromagnetic", "kind_of_order_is_decided_in_this_method": false}, "notes_on_the_results": {"notes": ["Those differ slightly, which adds to the error of any difference between the runs, and can by itself fail a check.", "Relaxing moves Cl atoms by up to 1.5 Å, so the values are of a face that has rearranged, and may no longer end as it was cut.", "The surface energy is so low that long-range dispersion forces, which r²SCAN lacks, may add much to it.", "The atoms of so soft a crystal can stay where the learned potential left them, with forces under the limit, so the outer atoms' moves are unsure.", "The final run, on a finer mesh than the relaxation's, leaves forces of up to 0.12 eV/Å, so the moves are rough.", "In r²SCAN+U (U = 1 eV on uranium) the crystal has a gap of 0.16 eV. Here it's relaxed and cut without the U, which our slabs keep only for closed shells, or for magnets with a clear gap. The slab's d or f electrons may still have settled in other orbitals than the crystal's, which isn't checked directly.", "The remaining notes are on the crystal's structure and ground state.", "The crystal lies 11 meV per atom above another structure of this formula, one from our own calculations in space group C2/m.", "The magnetic order is undecided, since the states that were compared may fill their orbitals differently.", "r²SCAN puts the filled 5f levels of uranium too high and the empty ones too low, which can close a gap, and then makes its magnetic order unreliable. Such salts are usually insulators, so the real crystal may well have a gap."]}, "run_times": {"this_property": ["The learned potential PET-OMat, first guess at the structure, which DFT may not use (9 atoms): 10 s on 4 vCPUs (AMD EPYC).", "The learned potential PET-OMat, screening and relaxations of candidate slabs, 3 runs (at most 96 atoms): from 52 s (1 face) to 4.5 min (12 faces) on 16 vCPUs (AMD EPYC), summing to 6.3 min.", "r²SCAN relaxation in a fixed cell, 2 runs (spin-polarised, cell with vacuum): 6.0 min (18 atoms, 45 k-points, 7 steps) and 6.1 min (27 atoms, 27 k-points, 6 steps) on 16 vCPUs (AMD EPYC).", "r²SCAN single point, 2 runs (spin-polarised, cell with vacuum): 5.4 min (27 atoms, 56 k-points) and 5.5 min (18 atoms, 98 k-points) on 16 vCPUs (AMD EPYC).", "r²SCAN single point, 4 runs (spin-polarised): from 22 s (9 atoms, 896 k-points) to 3.1 min (36 atoms, 56 k-points, cell with vacuum) on 16 vCPUs (AMD EPYC), summing to 7.0 min.", "r²SCAN single point with band energies (18 atoms, 98 k-points, bands at 26 k-points, spin-polarised, cell with vacuum): 5.2 min on 16 vCPUs (AMD EPYC).", "r²SCAN relaxation in a fixed cell (36 atoms, 27 k-points, spin-polarised, cell with vacuum, 6 steps): 1.9 min on 16 vCPUs (AMD EPYC).", "Together these used 12 vCPU-hours.", "These runs were for 3 cuts of its faces together."]}}